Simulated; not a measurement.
{"formula": "P", "space_group": "P2/m", "property": "electric field gradients and quadrupole couplings", "method": {"name": "r²SCAN+rVV10", "program": "dft", "known_error": "In our tests on 74 crystals, 83 quadrupole couplings of various elements lay typically 10% from the measured ones, and within 25% four times in five, though small ones can be far off."}, "notes": ["The gradients are for atoms at rest. Vzz is the tensor's principal value of largest size. A site's number counts its element's sites in the structure's order."], "caution": "The crystal's structure or ground state is in some doubt; see the notes after the results.", "values": {"sites": {"P1": {"Vzz_1e21_V_per_m2": -7.93, "asymmetry": 0.09, "Vzz_axis": "at 65° to its shortest bond (to P)"}, "P2": {"Vzz_1e21_V_per_m2": -8.17, "asymmetry": 0.06, "Vzz_axis": "at 65° to its shortest bond (to P)"}}}, "structure": {"cell": {"a": 4.509, "b": 3.294, "c": 5.604, "beta": 103.94}, "sites": [["P", "2m", 0.0298, 0, 0.306], ["P", "2n", 0.3572, 0.5, 0.3055]], "relaxed_in": "r²SCAN+rVV10", "starting_structure": "a calculated one from the Alexandria database"}, "ground_state": {"method": "r²SCAN+rVV10", "program": "dft", "energy_above_hull_meV_per_atom": 14, "magnetic_order": "none"}, "notes_on_the_results": {"notes": ["By Löwdin's projections, P1's p orbital along the axis of Vzz holds 1.36 electrons, and the two across it 0.97 each on average; P2's p orbital along the axis of Vzz holds 1.36 electrons, and the two across it 0.96 each on average. These counts move charge from anions to cations, so they compare only between sites with like neighbours, and to about 0.03 electron. In our tests such counts followed large changes of a gradient, but not always those of about 10%.", "The remaining notes are on the crystal's structure and ground state.", "The crystal lies 14 meV per atom above another structure of this formula, in space group P2/c.", "In r²SCAN+rVV10, a gap as narrow as this crystal's is often half the real one, or less."]}, "run_times": {"this_property": ["r²SCAN+rVV10 single point with electric field gradients (4 atoms, 480 k-points): 5 s on 4 vCPUs (AMD EPYC).", "r²SCAN+rVV10 single point (4 atoms, 480 k-points): 7 s on 4 vCPUs (AMD EPYC).", "Together these used 48 vCPU-seconds."]}}